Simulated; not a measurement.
{"formula": "Ca2ZnO3", "space_group": "Cmc2_1", "property": "Seebeck coefficient against doping and temperature", "of": {"carriers": "holes"}, "method": {"name": "Boltzmann equation at a constant relaxation time, on HSE06's bands with spin–orbit coupling, as our own script fitted them to its levels and r²SCAN's", "program": "The DFT code and BoltzTraP2 26.3.1", "known_error": "In our only tests with gaps over 1 eV in r²SCAN, on three oxides and TiCoSb, whose gaps reach 2.2 eV, it fell short of all 14 measured coefficients, typically by a third."}, "notes": ["BoltzTraP2 interpolated the bands from 369 k-points that symmetry leaves distinct, and misses further points near the edges by about 4 meV.", "Each mass is that of one parabolic band with as many holes and the same conductivity or Seebeck coefficient.", "While one sign of carrier conducts, the coefficient depends on how the relaxation time changes with energy, and not on its length. The second set of values has scattering in proportion to the density of states, which in doped crystals missed measurements by more, nearly always falling short, and sometimes had the wrong sign.", "Doping only moves the Fermi level in the static crystal's bands, which is crude at 10²¹ per cm³. Phonon drag and polarons are left out, and whether the crystal can be so doped or so heated isn't calculated.", "The remaining notes are on the crystal's structure and ground state.", "The gap in r²SCAN is typically 20 to 30% too narrow, by our tests."], "caution": "Some of these results are doubtful; see the notes after them.", "structure": {"cell": {"a": 11.246, "b": 6.483, "c": 4.83}, "sites": [["Ca", "8b", 0.1601, 0.1772, 0], ["Zn", "4a", 0, 0.3382, 0.4701], ["O", "4a", 0, 0.3683, 0.051], ["O", "8b", 0.1536, 0.1766, 0.5095]], "relaxed_in": "r²SCAN", "starting_structure": "a calculated one from the Alexandria database"}, "values": {"net_doping_per_cm3": [1e+18, 1e+19, 1e+20, 1e+21], "seebeck_coefficient_microvolt_per_K": {"300 K": [776, 578, 379, 177], "600 K": [809, 611, 412, 210], "900 K": [831, 632, 434, 233]}, "seebeck_coefficient_with_scattering_by_density_of_states_microvolt_per_K": {"300 K": [796, 598, 400, 204], "600 K": [832, 633, 434, 232], "900 K": [847, 648, 449, 247]}, "seebeck_coefficient_by_axis_microvolt_per_K": {"a": {"300 K": [801, 604, 408, 238], "600 K": [994, 797, 599, 400], "900 K": [983, 786, 586, 380]}, "b": {"300 K": [730, 532, 333, 140], "600 K": [831, 633, 436, 247], "900 K": [894, 697, 499, 306]}, "c": {"300 K": [777, 579, 380, 178], "600 K": [808, 610, 411, 208], "900 K": [828, 629, 430, 229]}}, "conductivity_over_relaxation_time_1e18_per_ohm_m_s": {"300 K": [0.011, 0.11, 1.1, 11], "600 K": [0.0098, 0.098, 0.98, 9.4], "900 K": [0.0087, 0.087, 0.87, 8.4]}, "conductivity_over_relaxation_time_by_axis_1e18_per_ohm_m_s": {"a": {"300 K": [5.5e-05, 0.00055, 0.0054, 0.05], "600 K": [0.00013, 0.0013, 0.014, 0.15], "900 K": [0.00027, 0.0027, 0.027, 0.3]}, "b": {"300 K": [0.00077, 0.0076, 0.075, 0.59], "600 K": [0.00058, 0.0058, 0.058, 0.56], "900 K": [0.00064, 0.0064, 0.064, 0.65]}, "c": {"300 K": [0.033, 0.33, 3.3, 32], "600 K": [0.029, 0.29, 2.9, 28], "900 K": [0.025, 0.25, 2.5, 24]}}, "fermi_level_below_the_valence_band_top_eV": {"300 K": [-0.19, -0.13, -0.07, 0.0], "600 K": [-0.4, -0.28, -0.16, -0.03], "900 K": [-0.63, -0.45, -0.27, -0.08]}, "conductivity_mass_in_electron_masses": {"300 K": [2.5, 2.5, 2.5, 2.6], "600 K": [2.9, 2.9, 2.9, 3.0], "900 K": [3.2, 3.2, 3.2, 3.4]}, "seebeck_mass_in_electron_masses": {"300 K": [8.9, 8.9, 8.8, 7.8], "600 K": [5.8, 5.8, 5.7, 5.2], "900 K": [4.5, 4.5, 4.5, 4.2]}, "highest_power_factor_over_relaxation_time_1e10_W_per_m_K2_s": {"300 K": 35, "600 K": 42, "900 K": 46}, "doping_at_that_power_factor_per_cm3": {"300 K": 9e+20, "600 K": 1e+21, "900 K": 1e+21}, "seebeck_coefficient_at_that_power_factor_microvolt_per_K": {"300 K": 187, "600 K": 210, "900 K": 233}, "gap_of_these_bands_eV": 4.07}, "ground_state": {"method": "r²SCAN", "program": "dft", "energy_above_hull_meV_per_atom": 100, "magnetic_order": "none"}, "notes_on_the_results": {"notes": ["The bands are r²SCAN's, corrected by a fit to HSE06's own levels at 41 k-points. Near the edges the fit misses a point that is left out of it by about 8 meV, on average.", "The bands have a gap of 4.07 eV, against a gap of 2.97 eV in r²SCAN with spin–orbit coupling.", "Within 0.3 eV of their top, the valence bands have maxima at a point near k = (0.14, 0.47, 0.38) (2 valleys), at Γ (one valley, 0.12 eV lower), at the zone-boundary point k = (0, 0, 0.5) (one valley, in one spin–orbit branch, 0.15 eV lower) and at a point near k = (0, 0.17, 0.5) (2 valleys, in one spin–orbit branch, 0.15 eV lower). Here k is in the reciprocal axes of the conventional cell. Valleys with a barrier of under 15 meV between them count as one. Where the coupling parts the spins, a valley that is named for a point may lie beside it.", "The values without an axis are for grains of all orientations side by side. It can conduct under 5% as well along a and along b as it does at best, so the coefficient there is of little use.", "The highest power factor is sought among the dopings of 10¹⁷ to 10²¹ per cm³ that give the coefficient the carriers' own sign, and leave the Fermi level within 0.5 eV of the gap. At 600 and 900 K it is still rising at one of those limits."]}, "run_times": {"this_property": ["r²SCAN+SOC single point with band energies, 6 runs (12 atoms, 48 k-points): from 8 s (bands at 11 k-points) to 34 s (bands at 111 k-points) on 16 vCPUs (AMD EPYC), summing to 2.4 min.", "r²SCAN+SOC single point with band energies (12 atoms, 48 k-points, bands at 4 k-points): 27 s on 4 vCPUs (AMD EPYC).", "Gaussian-process model of a hybrid's correction to the bands, 3 runs: 3 to 6 s each on 4 vCPUs (AMD EPYC), summing to 12 s.", "HSE06+SOC single point with band energies, 2 runs (12 atoms, 32 k-points, light settings): 87 s (bands at 12 k-points) and 2.1 min (bands at 18 k-points) on 16 vCPUs (AMD EPYC).", "BoltzTraP2, band interpolation and Boltzmann transport (12 atoms, 20 bands, 369 irreducible k-points): 29 s on 4 vCPUs (AMD EPYC).", "BoltzTraP2, band interpolation and search for valleys (12 atoms, 20 bands, 369 irreducible k-points): 16 s on 4 vCPUs (AMD EPYC).", "Together these used 1.7 vCPU-hours."]}}